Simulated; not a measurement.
{"formula": "Sr2BiNbO6", "space_group": "P4mm", "property": "electric field gradients and quadrupole couplings", "method": {"name": "r²SCAN", "program": "dft", "known_error": "In our tests on 74 crystals, 83 quadrupole couplings of various elements lay typically 10% from the measured ones, and within 25% four times in five, though small ones can be far off."}, "notes": ["The gradients are for atoms at rest. Vzz is the tensor's principal value of largest size. A coupling is the size of eQVzz/h, for the isotope's tabulated quadrupole moment Q (Stone, IAEA, INDC(NDS)-0833, 2021, and for Bi arXiv:2503.19488). A site's number counts its element's sites in the structure's order. The gradients are calculated with harder PAW data than usual, which can change the gradients at elements other than Bi by about a tenth.", "Spin–orbit coupling is left out, which can move the gradients at and beside Bi. In our tests it moved some heavy elements' by next to nothing, and Bi's in Bi₂Se₃ by over half.", "The remaining notes are on the crystal's structure and ground state.", "With spin–orbit coupling a gap in r²SCAN is usually too narrow, so it needn't be nearer the real one than the gap without."], "structure": {"cell": {"a": 5.82, "c": 4.813}, "sites": [["Sr", "2c", 0.5, 0, 0], ["Bi", "1a", 0, 0, 0.4258], ["Nb", "1b", 0.5, 0.5, 0.4224], ["O", "1a", 0, 0, 0.8746], ["O", "1b", 0.5, 0.5, 0.8048], ["O", "4d", 0.2725, 0.2725, 0.3076]], "relaxed_in": "r²SCAN", "starting_structure": "a calculated one from the Alexandria database"}, "values": {"sites": {"Sr": {"Vzz_1e21_V_per_m2": 5.53, "asymmetry": 0.2, "isotope": "87Sr", "quadrupole_coupling_size_MHz": 40.8, "highest_NQR_line_MHz": 6.77}, "Bi": {"Vzz_1e21_V_per_m2": -35.0, "asymmetry": 0.0, "Vzz_axis": "along c (towards a neighbouring O)", "isotope": "209Bi", "quadrupole_coupling_size_MHz": 357, "highest_NQR_line_MHz": 59.6}, "Nb": {"Vzz_1e21_V_per_m2": 12.1, "asymmetry": 0.0, "isotope": "93Nb", "quadrupole_coupling_size_MHz": 93.9, "highest_NQR_line_MHz": 15.7}, "O1": {"Vzz_1e21_V_per_m2": 2.27, "asymmetry": 0.0, "isotope": "17O", "quadrupole_coupling_size_MHz": 1.41, "highest_NQR_line_MHz": 0.422}, "O2": {"Vzz_1e21_V_per_m2": -0.77, "asymmetry": 0.0, "isotope": "17O", "quadrupole_coupling_size_MHz": 0.479, "highest_NQR_line_MHz": 0.144}, "O3": {"Vzz_1e21_V_per_m2": 3.69, "asymmetry": 0.2, "isotope": "17O", "quadrupole_coupling_size_MHz": 2.28, "highest_NQR_line_MHz": 0.68}}}, "ground_state": {"method": "r²SCAN", "program": "dft", "energy_above_hull_meV_per_atom": 120, "magnetic_order": "none"}, "notes_on_the_results": {"notes": ["By Löwdin's projections, Bi's p orbital along the axis of Vzz holds 0.56 electrons, and the two across it 0.52 each on average. These counts move charge from anions to cations, so they compare only between sites with like neighbours, and to about 0.03 electron. In our tests an imbalance of under 0.2 electron followed the gradient poorly.", "The remaining notes are on the crystal's structure and ground state.", "Another structure of this formula, one from the Materials Project in space group Pn-3, lies 42 meV per atom below the crystal.", "Without spin–orbit coupling, a wide gap in r²SCAN of an oxide of Bi is typically within about 10% of the measured edge of absorption."]}, "run_times": {"this_property": ["r²SCAN single point with electric field gradients (10 atoms, 250 k-points, 800 eV cutoff): 26 s on 4 vCPUs (AMD EPYC).", "r²SCAN single point (10 atoms, 250 k-points): 15 s on 4 vCPUs (AMD EPYC).", "Together these used 2.7 vCPU-minutes."]}}